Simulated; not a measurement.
{"formula": "Ag5As", "space_group": "Cm", "property": "electric field gradients and quadrupole couplings", "method": {"name": "r²SCAN", "program": "dft", "known_error": "In our tests on 74 crystals, 83 quadrupole couplings of various elements lay typically 10% from the measured ones, and within 25% four times in five, though small ones can be far off."}, "notes": ["The gradients are for atoms at rest. Vzz is the tensor's principal value of largest size. A coupling is the size of eQVzz/h, for the isotope's tabulated quadrupole moment Q (Stone, IAEA, INDC(NDS)-0833, 2021). A site's number counts its element's sites in the structure's order."], "caution": "Some of these results are doubtful; see the notes after them.", "structure": {"cell": {"a": 10.776, "b": 2.909, "c": 6.962, "beta": 104.37}, "sites": [["Ag", "2a", 0, 0, 0], ["Ag", "2a", 0.0515, 0, 0.6099], ["Ag", "2a", 0.3291, 0, 0.6672], ["Ag", "2a", 0.3915, 0, 0.2847], ["Ag", "2a", 0.6655, 0, 0.3348], ["As", "2a", 0.725, 0, 0.9547]], "relaxed_in": "r²SCAN", "starting_structure": "a calculated one from the Alexandria database"}, "values": {"sites": {"Ag1": {"Vzz_1e21_V_per_m2": null}, "Ag2": {"Vzz_1e21_V_per_m2": 0.48, "asymmetry": 0.82}, "Ag3": {"Vzz_1e21_V_per_m2": 0.79, "asymmetry": 0.17}, "Ag4": {"Vzz_1e21_V_per_m2": 0.58, "asymmetry": 0.58}, "Ag5": {"Vzz_1e21_V_per_m2": 1.87, "asymmetry": 0.39}, "As": {"Vzz_1e21_V_per_m2": 7.13, "asymmetry": 0.49, "Vzz_axis": "along b (towards a neighbouring As)", "isotope": "75As", "quadrupole_coupling_size_MHz": 53.7, "highest_NQR_line_MHz": 27.9}}}, "ground_state": {"method": "r²SCAN", "program": "dft", "energy_above_hull_meV_per_atom": 73, "magnetic_order": "none"}, "notes_on_the_results": {"notes": ["In 10²¹ V/m², Vzz comes out as +0.4 (asymmetry 0.42) at Ag1. That isn't given as a value, since it changes much with the k-points.", "At As, a coarser mesh of k-points changes the gradient by 16%.", "By Löwdin's projections, As's p orbital along the axis of Vzz holds 1.08 electrons, and the two across it 1.36 each on average. These counts move charge from anions to cations, so they compare only between sites with like neighbours, and to about 0.03 electron. In our tests such counts followed large changes of a gradient, but not always those of about 10%.", "At Ag2, Ag3, Ag4 and Ag5, a coarser mesh of k-points may change the gradient by up to a quarter, or by 0.04 × 10²¹ V/m² where it is small.", "Where the asymmetry is near 1, Vzz's sign and axis say little."]}, "run_times": {"this_property": ["r²SCAN single point with electric field gradients, 2 runs (6 atoms): 42 s (1,920 k-points) and 66 s (3,840 k-points) on 16 vCPUs (Intel Xeon).", "r²SCAN single point (6 atoms, 960 k-points): 2.6 min on 4 vCPUs (Intel Xeon).", "Together these used 39 vCPU-minutes."]}}